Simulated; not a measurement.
{"subject": "A step of wet etching: the Sn–O bond of Sn(CH₃)(OH)₂–OSn(OH)₂CH₃, attacked in water by OH⁻, with 3 further water molecules", "context": "The cluster is a free molecule that stands for one site of a tin-oxo resist, with no lattice to hold it. A metal starts with at most four neighbours here, fewer than it has in many solids, and so may react far more easily than its film. Its levels include its uptake of water, which is taken to be fast, so they aren't like for like with a nonmetal's. It can take up only the case's own few waters, which it shares with any second metal, so it may still have too few. The etchant is met in TMAH, KOH and ammonia baths. Clusters and etchants are crossed systematically, so this needn't be a workable etch, and one step's rate isn't a film's etch rate.", "cluster_smiles": "[CH3][Sn]([OH])([OH])[O:2][Sn:1]([CH3])([OH])[OH]", "etchant_smiles": "[OH-:3]", "numbered_atoms": "1 is the centre, 2 leaves it, and 3 or an atom like it attacks. Protons on N, O, S and halogens are free to move, so the names are of the starting forms.", "total_charge": -1, "method": {"search": "A learned potential (OrbMol-v2), with a correction for the solvent that we fitted to DFT, searched at random for the complexes, intermediates and saddles, with protons passing directly or by way of the other molecules. It kept only paths on which the named etchant breaks the named bond, though a water may bind the centre too, and which leave the cluster's other bonds whole. So an attack by another of the molecules, on another bond or on a capping group may be faster. It also left out structures with a further bridge to a metal, which can be much lower. Most of that search ran on a quicker network that we taught to copy the potential, which then refined the lowest. A second search tried more of the waters on each metal, and other ways of sharing them and their protons, at the minima and saddles of the likelier paths, and a third did so again at those that then seemed to decide the barrier. DFT converged those that seemed clearly lower, and ωB97M-V chose among them. B3LYP-D4 binds each of a metal's ligands about 10 kJ/mol more weakly than ωB97M-V. That, and its liking for H₃O⁺, were then allowed for in choosing those forms, the paths and the side wells. All structures are closed shells, so no path by way of radicals, or of the solid's own electrons and holes, was searched.", "structures_and_vibrations": "B3LYP-D4 in PySCF, in a C-PCM continuum of water with SMD's radii (but at least 2 Å for metals), then converged the lowest candidates, followed each saddle downhill to both its ends by relaxations in short steps, and gave the vibrations, by differences of its forces. Its basis is def2-SVP on H to F, and def2-TZVP on heavier atoms without the main groups' f functions, with diffuse functions on N, chalcogens and halogens. Every structure, vibration and energy here is from DFT or beyond. ", "energies": "Final energies are single points by PySCF, in the def2-TZVPD basis with density fitting, in SMD's continuum of water at 25 °C, with SMD18's radii for Br and I and at least 2 Å for each metal. Elements past Kr have def2's scalar-relativistic core potentials, and there is no other relativity, no spin–orbit coupling and no counterpoise correction. The second continuum is C-PCM, with 1.2 times the van der Waals radii (1.32 Å for H, and at least 2.4 Å for metals) and no surface tensions. The values in a vacuum are on the same structures. There most ions with two or more negative charges don't bind their last electrons, which only the basis holds in. CCSD(T) is a composite estimate of its basis limit in a vacuum, with ωB97M-V's solvation energy added: Hartree–Fock in quadruple zeta, MP2's correlation extrapolated from triple and quadruple zeta (both by PySCF), and Psi4's DLPNO-CCSD(T) less its local MP2 in triple zeta, with its normal cut-offs, but for a tight one on pairs and looser ones on triples. The bases are jun-cc-pV(n+d)Z for H, B to F and Al to Cl, cc-pwCVnZ for the d block, and aug-cc-pwCVnZ less its highest diffuse shell for the heavier p block, with core potentials from Cu on. The d block's outer cores and the heavier p block's d shells are correlated, and other cores are frozen. On 14 small reactions of ours, the local approximation was 0.014 eV (0.6% of their mean size) from canonical CCSD(T) on average, and at most 0.04 eV (3%), and bound every complex a little too weakly.", "charges_and_bond_orders": "Charges, Wiberg's bond orders (both in intrinsic atomic orbitals) and frontier levels are ωB97M-V's in SMD. Atoms are numbered by their lines in that point's own structure, and angles are in degrees.", "free_energies": "A free energy adds to each method's energy the zero-point and thermal terms of a rigid rotor and harmonic oscillator, with Grimme's free-rotor entropy for soft modes, at 1 mol/L. Each state is the lowest arrangement that was found for it, with no symmetry number or entropy of conformers, so values are for one bond. Changes of conformer and of hydrogen bonds, the moves of protons away from an intermediate's centre or within the reactants' and products' complexes, and a metal's uptake of water are all taken to be fast.", "barriers_and_rates": "The barrier is the largest rise in free energy along the path, from the separate reactants, their complex, or any intermediate that is reached before that rise's top. B3LYP-D4, with estimated thermal terms, judges which minima off the path are so reached. But where such a minimum seemed deep enough to raise the barrier, and its way in lay within about 30 kJ/mol of that top, ωB97M-V at 25 °C settles it for all methods. Every method's barrier is along the path that is lowest by ωB97M-V, which needn't be its own lowest. Rates are Eyring's, with no tunnelling or recrossing. The continuum is that of pure water at 25 °C at every temperature, which is a rough stand-in for a hot or concentrated bath, and its own entropy is counted in the energy. Bringing molecules together costs a gas's entropy here, so a barrier from the separate reactants probably grows too fast with temperature, by roughly 15 kJ/mol in 100 K, and these rates give no reliable activation energy."}, "known_errors": "These calculations missed their check against measurements, in every method. On 31 measured rates of molecules in water, ωB97M-V's barriers are 13 kJ/mol (17%) off on average, which is over a hundredfold in rate. It orders 49 of 53 clearly different pairs of molecules' rates rightly, but its differences are about as far off as the measured ones are large. Against 19 etch rates of Si, Ge and their compounds, each taken as one site's barrier, it's 27 kJ/mol (30%) off, and orders only 16 of 21 clear pairs rightly, so it doesn't predict selectivities. Its 22 activation energies are 30 kJ/mol (51%) too low on average. No molecule tested an oxidation, fluoride's attack on Si, or any bond of Si or Ge but Si–O, and nothing tested HfO₂, ZrO₂, a low-k film or any III–V compound but AlN. For metals, ωB97M-V's barriers are 15 kJ/mol (29%) too low on average for eight exchanges on dissolved Al and Ga. Against nine etch rates of metals' oxides they are 44 (54%) too low, and order only 8 of 14 clear pairs rightly. Water's own path also runs in such a bath, so a barrier above water's doesn't mean that this etchant slows the step. In our own tests, three new searches in place of the one, with an earlier and less thorough way of following them up, moved 102 barriers by 4 kJ/mol (6%) on average, 13 of them by over 10, and by at most 26. Converging and vibrating the structures again in a triple-zeta basis on every atom moved 21 smaller cases' barriers by 1.2 kJ/mol (1.4%) on average, and by at most 4. The forces leave out the grid's response. Adding it, on a finer grid, moved 34 structures' free energies by 0.3 kJ/mol on average (0.4% of a typical barrier), and by at most 3.", "separate_reactants": {"about": "The zero of every level is the cluster alone at 1 mol/L, and the etchant together with its waters at 1 mol/L, each in the continuum. Its metal has taken up no more water there, so the other levels include any that it then binds.", "cluster": {"centre": "Sn6", "centre's_charge": 1.85, "centre's_neighbours": [{"atoms": "Sn6–O5", "group": "O(Sn), which leaves", "length_ang": 2.002, "bond_order": 0.67, "charge": -1.05, "hydrogen_bonds_accepted": 0}, {"atoms": "Sn6–C7", "group": "CH₃", "length_ang": 2.119, "bond_order": 0.88, "charge": -0.85, "angle_from_the_leaving_atom": 118}, {"atoms": "Sn6–O8", "group": "OH", "length_ang": 2.014, "bond_order": 0.66, "charge": -0.97, "hydrogen_bonds_accepted": 0, "angle_from_the_leaving_atom": 102}, {"atoms": "Sn6–O9", "group": "OH", "length_ang": 2.014, "bond_order": 0.66, "charge": -0.97, "hydrogen_bonds_accepted": 0, "angle_from_the_leaving_atom": 102}], "highest_filled_eV": -10.614, "lowest_empty_eV": 0.125}, "etchant_with_its_waters": {"molecules": "OH⁻ + 3 H₂O", "highest_filled_eV": -9.85}}, "mechanism": "hydrolysis, in which the metal's uptake of water isn't counted as a step of its own", "lowest_path_found": [{"point": "the reactants' complex", "molecules": "Sn₂C₂H₁₃O₇⁻ + 2 H₂O", "free_energy_at_25_C_kJ_per_mol": {"ωB97M-V": -59.8, "PBE0-D3(BJ)": -45.2, "r²SCAN-D4": -63.6, "LC-ωPBE-D3(BJ)": -51.6, "ωB97M-V in C-PCM": -77.1}, "energy_without_thermal_terms_by_ωB97M-V_kJ_per_mol": -147.2, "centre": "Sn6", "centre's_charge": 1.84, "centre's_neighbours": [{"atoms": "Sn6–O5", "group": "OH(Sn), which leaves", "length_ang": 2.203, "bond_order": 0.37, "charge": -0.89, "hydrogen_bonds_accepted": 0}, {"atoms": "Sn6–C7", "group": "CH₃", "length_ang": 2.135, "bond_order": 0.82, "charge": -0.87, "angle_from_the_leaving_atom": 94}, {"atoms": "Sn6–O8", "group": "OH", "length_ang": 2.098, "bond_order": 0.51, "charge": -0.94, "hydrogen_bonds_accepted": 1, "angle_from_the_leaving_atom": 164}, {"atoms": "Sn6–O9", "group": "OH", "length_ang": 2.028, "bond_order": 0.62, "charge": -0.93, "hydrogen_bonds_accepted": 1, "angle_from_the_leaving_atom": 88}, {"atoms": "Sn6–O10", "group": "OH", "length_ang": 2.038, "bond_order": 0.59, "charge": -0.92, "hydrogen_bonds_accepted": 1, "angle_from_the_leaving_atom": 80}]}, {"point": "held point 1", "what": "No lower saddle was found for this part, in which Sn6–O5 breaks. In its place this is the structure relaxed with O5–Sn6 held apart, from which DFT falls to the bonded side when it's let go.", "force_left_on_that_bond_eV_per_ang": 0.01, "free_energy_at_25_C_kJ_per_mol": {"ωB97M-V": -26.2, "PBE0-D3(BJ)": -18.0, "r²SCAN-D4": -30.5, "LC-ωPBE-D3(BJ)": -21.8, "ωB97M-V in C-PCM": -37.9}, "energy_without_thermal_terms_by_ωB97M-V_kJ_per_mol": -105.3, "centre": "Sn6", "centre's_charge": 1.85, "centre's_neighbours": [{"atoms": "Sn6–O5", "group": "OH(Sn), which leaves", "length_ang": 3.65, "bond_order": 0, "charge": -0.9, "hydrogen_bonds_accepted": 1}, {"atoms": "Sn6–C7", "group": "CH₃", "length_ang": 2.124, "bond_order": 0.85, "charge": -0.87, "angle_from_the_leaving_atom": 75}, {"atoms": "Sn6–O8", "group": "OH", "length_ang": 2.015, "bond_order": 0.66, "charge": -0.95, "hydrogen_bonds_accepted": 0, "angle_from_the_leaving_atom": 173}, {"atoms": "Sn6–O9", "group": "OH", "length_ang": 1.998, "bond_order": 0.68, "charge": -0.95, "hydrogen_bonds_accepted": 1, "angle_from_the_leaving_atom": 71}, {"atoms": "Sn6–O10", "group": "OH", "length_ang": 2.005, "bond_order": 0.66, "charge": -0.93, "hydrogen_bonds_accepted": 1, "angle_from_the_leaving_atom": 82}]}, {"point": "the products' complex", "molecules": "SnCH₇O₄⁻ + SnCH₆O₃ + 2 H₂O", "free_energy_at_25_C_kJ_per_mol": {"ωB97M-V": -33.1, "PBE0-D3(BJ)": -29.6, "r²SCAN-D4": -41.1, "LC-ωPBE-D3(BJ)": -28.8, "ωB97M-V in C-PCM": -48.5}, "energy_without_thermal_terms_by_ωB97M-V_kJ_per_mol": -117.8, "centre": "Sn6", "centre's_charge": 1.84, "centre's_neighbours": [{"atoms": "Sn6–O5", "group": "OH(Sn), which leaves", "length_ang": 3.907, "bond_order": 0, "charge": -0.91, "hydrogen_bonds_accepted": 1}, {"atoms": "Sn6–C7", "group": "CH₃", "length_ang": 2.12, "bond_order": 0.88, "charge": -0.86}, {"atoms": "Sn6–O8", "group": "OH", "length_ang": 2.01, "bond_order": 0.65, "charge": -0.93, "hydrogen_bonds_accepted": 1}, {"atoms": "Sn6–O9", "group": "OH", "length_ang": 1.998, "bond_order": 0.7, "charge": -0.98, "hydrogen_bonds_accepted": 0}, {"atoms": "Sn6–O10", "group": "OH", "length_ang": 2.013, "bond_order": 0.65, "charge": -0.93, "hydrogen_bonds_accepted": 1}]}], "barrier": {"at_25_C_kJ_per_mol": {"ωB97M-V": 33.6, "PBE0-D3(BJ)": 27.2, "r²SCAN-D4": 33.1, "LC-ωPBE-D3(BJ)": 29.8, "ωB97M-V in C-PCM": 39.2}, "range_over_the_methods_kJ_per_mol": 12.0, "that_range_as_percent_of_ωB97M-V's_barrier": 36, "by_ωB97M-V_it_runs": "from the reactants' complex to held point 1", "its_parts_by_ωB97M-V_kJ_per_mol": {"energy_in_a_vacuum": 35.4, "the_continuum": 6.5, "zero_point_energy": -6.7, "thermal_enthalpy": 0.4, "minus_T_times_entropy": -2.1}, "the_same_rise_by_the_structures'_B3LYP-D4_kJ_per_mol": 26.8}, "rates": [{"celsius": 25, "barrier_by_ωB97M-V_kJ_per_mol": 33.6, "log10_of_the_rate_per_second_with_1_mol_per_L_of_etchant": {"ωB97M-V": 6.9, "PBE0-D3(BJ)": 8.0, "r²SCAN-D4": 7.0, "LC-ωPBE-D3(BJ)": 7.6, "ωB97M-V in C-PCM": 5.9}}, {"celsius": 80, "barrier_by_ωB97M-V_kJ_per_mol": 33.5, "log10_of_the_rate_per_second_with_1_mol_per_L_of_etchant": {"ωB97M-V": 7.9, "PBE0-D3(BJ)": 8.9, "r²SCAN-D4": 8.0, "LC-ωPBE-D3(BJ)": 8.5, "ωB97M-V in C-PCM": 7.1}}], "net_reaction": {"about": "That bond's reaction with the neutral reagent, between separate molecules in the continuum with no explicit water, each at 1 mol/L but for water, which is pure. Against eight measured equilibria, ωB97M-V's net reactions are 28 kJ/mol (109%) too favourable for the four in which HF replaces a borate's OH, and 6 (47%) off on average for the rest.", "smiles": "O + [CH3][Sn]([OH])([OH])[O][Sn]([CH3])([OH])[OH] >> [CH3][Sn]([OH])([OH])[OH] + [CH3][Sn]([OH])([OH])[OH]", "free_energy_at_25_C_kJ_per_mol": {"ωB97M-V": -11.7, "PBE0-D3(BJ)": -11.6, "r²SCAN-D4": -9.1, "LC-ωPBE-D3(BJ)": -14.0, "CCSD(T)": -6.3, "ωB97M-V in C-PCM": -7.2}, "energy_without_thermal_terms_by_ωB97M-V_kJ_per_mol": 26.2}, "starts_in_the_search": 12421, "doubts": ["Some of these results are doubtful; see the notes after them."], "series": ["Sn(OH)–OSn(OH)₂CH₃, with OH or CH₃ on the centre, in which what changes is the number of CH₃ groups on the centre", "Sn(CH₃)(OH)₂–OSn(OH)₂CH₃ with each etchant"], "structures_ang": {"the separate cluster": ["C 0.478 3.279 -1.339", "Sn 0.606 1.478 -0.224", "O 2.333 0.437 -0.178", "O 0.247 1.536 1.766", "O -0.559 -0.029 -0.794", "Sn -0.592 -1.748 0.231", "C -1.932 -3.265 -0.394", "O 1.352 -2.274 0.199", "O -0.909 -1.100 2.112", "H 0.717 3.039 -2.384", "H 1.204 3.986 -0.918", "H -0.548 3.657 -1.242", "H 3.039 0.895 0.306", "H -0.329 2.275 2.018", "H -1.854 -4.095 0.322", "H -2.945 -2.843 -0.394", "H -1.639 -3.589 -1.401", "H 1.882 -1.450 0.131", "H -0.551 -0.188 2.183"], "the reactants' complex": ["C -0.104 3.869 1.004", "Sn 0.043 2.260 -0.388", "O -1.636 1.491 -1.269", "O 0.516 3.375 -2.077", "O -0.464 0.752 1.159", "Sn -0.402 -1.440 0.946", "C -1.599 -1.796 2.677", "O 0.159 -3.397 0.439", "O -1.211 -1.215 -0.901", "O 1.592 -1.027 1.033", "O 1.689 1.122 -0.697", "O 0.969 -0.805 -2.562", "O 2.041 -3.228 -1.540", "H -0.059 4.820 0.457", "H -1.058 3.779 1.543", "H 0.733 3.795 1.713", "H -1.719 1.821 -2.178", "H 0.787 2.807 -2.814", "H -2.224 -0.915 2.875", "H -2.222 -2.681 2.491", "H -0.924 -1.983 3.525", "H -0.611 -3.932 0.193", "H -1.492 -0.278 -1.041", "H -1.264 1.021 1.636", "H 1.759 0.398 -0.028", "H 2.103 -1.773 0.681", "H 0.140 -1.034 -2.075", "H 1.327 -0.069 -2.009", "H 1.775 -2.379 -1.956", "H 1.355 -3.357 -0.836"], "held point 1": ["C 2.098 1.824 -2.933", "Sn 1.249 0.809 -1.252", "O 2.014 2.014 0.301", "O 2.252 -0.745 -0.354", "O -0.575 1.371 -0.521", "Sn -1.179 -1.677 1.394", "C -2.415 -0.197 2.287", "O -1.641 -3.443 2.247", "O -1.392 -2.091 -0.549", "O 0.776 -1.478 1.791", "O 0.207 -0.751 -2.226", "O -2.947 0.255 -1.262", "O 1.198 1.129 2.739", "H 1.823 1.300 -3.858", "H 1.713 2.853 -2.947", "H 3.191 1.839 -2.814", "H 2.984 2.011 0.288", "H 2.209 -1.525 -0.930", "H -2.295 -0.274 3.376", "H -3.455 -0.393 1.994", "H -2.088 0.785 1.926", "H -1.124 -4.175 1.872", "H -0.747 -1.599 -1.141", "H -0.485 2.045 0.170", "H -0.416 -0.391 -2.876", "H 1.317 -1.256 0.984", "H -2.674 -0.670 -1.105", "H -2.132 0.750 -0.997", "H 1.510 1.494 1.870", "H 1.024 0.185 2.526"], "the products' complex": ["C 1.300 2.147 -3.441", "Sn 0.732 1.046 -1.696", "O 2.163 1.699 -0.291", "O 1.539 -0.827 -1.432", "O -0.612 1.875 -0.384", "Sn -1.325 -1.725 0.954", "C -2.187 -3.047 2.371", "O -1.847 0.182 1.312", "O -1.824 -2.054 -0.952", "O 0.688 -1.762 0.972", "O -0.931 -0.010 -2.457", "O -0.373 1.228 3.411", "O 1.949 0.429 2.091", "H 0.489 2.847 -3.688", "H 2.229 2.698 -3.242", "H 1.445 1.439 -4.268", "H 3.060 1.550 -0.626", "H 1.115 -1.450 -2.043", "H -1.700 -2.872 3.340", "H -2.018 -4.078 2.034", "H -3.262 -2.830 2.434", "H -1.421 0.796 0.650", "H -1.503 -1.296 -1.522", "H -0.144 2.464 0.229", "H -1.670 0.593 -2.630", "H 1.033 -1.462 0.086", "H -0.992 0.860 2.737", "H 0.507 1.030 3.014", "H 1.509 -0.405 1.799", "H 2.051 0.935 1.239"]}, "notes_on_the_results": {"doubts": ["The highest point of the climb is held point 1, and no saddle, so the barrier is only a rough one."]}, "run_times": ["search by a learned potential (OrbMol-v2) plus a model of solvation (30 atoms): 762 s on 32 vCPUs (AMD EPYC).", "convergence of saddles, with the descents to their ends, by B3LYP-D4 in C-PCM water, in PySCF (30 atoms): 686 s on 16 vCPUs (AMD EPYC).", "relaxation of the lowest candidates by B3LYP-D4 in C-PCM water, in PySCF, 2 runs (30 atoms): 529 to 670 s each on 16 vCPUs (AMD EPYC).", "search by a learned potential (OrbMol-v2) plus a model of solvation, 6 runs (11 to 30 atoms): 76 to 905 s each on 16 vCPUs (AMD EPYC, Intel Xeon).", "vibrations by B3LYP-D4 in C-PCM water, in PySCF, 3 runs (30 atoms): 811 to 997 s each on 32 vCPUs (AMD EPYC, Intel Xeon).", "def2-TZVPD single points in PySCF, in four functionals in SMD water, and in ωB97M-V also in C-PCM and a vacuum, 3 runs (30 atoms): 767 to 809 s each on 8 vCPUs (AMD EPYC).", "relaxation of the lowest candidates by B3LYP-D4 in C-PCM water, in PySCF (19 atoms): 281 s on 8 vCPUs (AMD EPYC).", "vibrations by B3LYP-D4 in C-PCM water, in PySCF (19 atoms): 412 s on 16 vCPUs (Intel Xeon).", "relaxation of the lowest candidates by B3LYP-D4 in C-PCM water, in PySCF, 3 runs (3 to 11 atoms): 17 to 129 s each on 4 vCPUs (AMD EPYC).", "vibrations by B3LYP-D4 in C-PCM water, in PySCF, 3 runs (3 to 11 atoms): 7 to 174 s each on 4 vCPUs (AMD EPYC, Intel Xeon).", "search by a learned potential (OrbMol-v2) plus a model of solvation (3 atoms): 10 s on 4 vCPUs (AMD EPYC).", "def2-TZVPD single points in PySCF, in four functionals in SMD water, and in ωB97M-V also in C-PCM and a vacuum, 4 runs (3 to 19 atoms): 18 to 623 s each on 4 vCPUs (AMD EPYC, Intel Xeon)."]}